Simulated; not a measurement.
{"film": "amorphous SiOₓ with x = 1.75", "guest": "Li", "charge": "+1", "method": "Plane-wave PAW DFT in our DFT code, at Γ, in fixed periodic cells with one added atom of the guest. Many starts were proposed by a learned potential, and r²SCAN found every structure here, with a cutoff of 330 eV, coarse grids and a held total spin. Energies are single points at those structures, with a free spin and the program's search for lower electronic states, in r²SCAN, r²SCAN+rVV10 and PBEsol at 570 eV, and in HSE06 and DD-PBE0 at 510 eV. (The cutoffs are smooth, and the program's warnings quote their upper ends, 10% higher.) Another method may prefer another site, spin or path than r²SCAN's. DD-PBE0 is PBE0 with 1/ε∞ of exact exchange, here 0.43. A full shell with a wide gap was tested for a magnetic state only in r²SCAN. There is no spin–orbit coupling, and no thermal or zero-point term. A cell's highest filled and lowest empty Kohn–Sham levels are given where they lie at the guest, shifted for its images, which can put them outside the gap.", "cells": "The film is modelled by 5 periodic cells, with no surface, which were chosen from 12 for a low energy and a wide gap. Each was built from chosen groups, with no dangling bond, by Wooten, Winer and Weaire's bond switching on our own rough springs, at a chosen 2.2 g/cm³, so its chemistry is assumed, and a deposited film has more defects. The learned potential PET-MAD-S 1.6 then relaxed each, with or without a brief anneal, and kept whichever of 30 or more local disturbances lowered it, and r²SCAN+rVV10 relaxed it to zero stress. This record uses 2 of them.", "check_against_measurements": "This film and charge haven't been checked. In the method's main check, which it missed, singly charged ions' barriers in SiO₂ and As₂Se₃ were about a quarter too low. Six looser comparisons were from 56% too low to 31% too high, and four disputed or doubtful measurements were missed by factors of 2 to 9.", "known_errors": "Cells' barriers scatter by a median 21% of their mean. A missed chain leaves a barrier too high, and a missed site too low. Searched twice as hard from another seed, 11 barriers under 2.8 eV moved by a mean of 7% (37% at worst). Higher ones are usually too high: 11 moved by a mean of 12% (39% at worst), mostly downwards. The RPA, at r²SCAN's structures, differed from 113 full shells' barriers by a mean of 4%, and VASP's r²SCAN from 14 barriers by 1%. In cells four times as large, 9 barriers at charge +1 moved by a mean of 1.4%, and 3 other saddles weren't found again. Real films have rarer and deeper traps, and other defects, than a few small cells do.", "film_alone": {"atoms_in_a_cell": {"Si": 40, "O": 70}, "density_g_per_cm3": 2.28, "r²SCAN_permittivity_at_Γ_as_a_median_of_three_cells": {"static": 4.16, "optical": 2.35}, "gap_at_Γ_eV": {"r²SCAN": 4.88, "r²SCAN+rVV10": 4.83, "PBEsol": 4.38, "HSE06": 5.78, "DD-PBE0": 8.06}}, "definitions": "A cell's barrier is the highest top on the lowest chain of hops found that takes the guest from its lowest site to a site at least 10 Å away, and counts from the lowest site. The search, in r²SCAN, pulled the guest from the low sites in many directions, ran elastic bands between some of them, converged the saddles that mattered, and relaxed to both sides of each. The other methods were run only at the first site and r²SCAN's one or two highest tops, so they can miss their own highest. It's that atom's own barrier, with no field and no other defect. The charge is the whole cell's, and the barrier has no correction for its images. The film's strain energy is that of its atoms as they stand, with the guest taken away, over the untouched film. Its lasting change compares the last site with the first, each emptied and relaxed. Two of the film's atoms count as bonded up to 0.33 Å over their covalent radii's sum, unless both are Si, Ge, B or P and they share two or more N, O or C neighbours. A bond is listed as broken or made only if their distance also changes by over 0.5 Å, and a metal's contacts with metals, Si or Ge aren't listed.", "this_charge's_mean_energy_over_the_stablest_at_mid-gap_eV": {"r²SCAN": 0.0, "HSE06": 0.0}, "mean_barrier_eV": {"r²SCAN": 0.72, "r²SCAN+rVV10": 0.71, "PBEsol": 0.67, "HSE06": 0.7, "DD-PBE0": 0.71}, "methods_spread_percent_of_r²SCAN's": 7, "methods_agree_on_the_cells'_order": true, "rates": {"about": "log₁₀ of the rate a second of such a move, from each method's mean barrier, with an assumed prefactor of 10¹³ a second, no field, and the film and the charge unchanged. An error of 0.2 eV is 1.5 powers of ten at 400 °C.", "100 °C": {"r²SCAN": 3.3, "r²SCAN+rVV10": 3.4, "PBEsol": 4.0, "HSE06": 3.5, "DD-PBE0": 3.4, "r²SCAN's_slowest_and_fastest_cells": [2.3, 4.3]}, "400 °C": {"r²SCAN": 7.6, "r²SCAN+rVV10": 7.7, "PBEsol": 8.0, "HSE06": 7.8, "DD-PBE0": 7.7, "r²SCAN's_slowest_and_fastest_cells": [7.1, 8.2]}}, "by_cell": {"cell 1": {"search": "158 pulls and 17 bands met 42 sites and 17 converged saddles, in 5,873 force calls, of which the last 3,679 gained little or nothing.", "barrier_eV": {"r²SCAN": 0.79, "r²SCAN+rVV10": 0.78, "PBEsol": 0.75, "HSE06": 0.79, "DD-PBE0": 0.78, "RPA on r²SCAN's orbitals, at Γ only, with a screening cutoff of 400 eV": 0.8}, "r²SCAN": {"lowest_site": {"film's_bonds_changed": "none", "neighbours_Å": "O 1.99, O 2.00, O 2.03, O 2.15", "cell's_moment_μB": 0, "film's_strain_energy_eV": 0.5, "atoms_within_3.6_Å_of_the_guest_xyz": "O -1.36 0.98 -1.06; O 1.46 1.37 0.10; O 0.91 -1.37 1.20; O -0.11 -1.87 -1.06; Si 0.64 -2.65 0.18; Si -0.76 1.19 -2.62; Si 2.25 1.39 1.57; O 0.70 1.88 -2.37; Si 1.66 2.39 -1.18; Si 2.15 -0.84 2.15; Si -2.48 1.94 -0.30; O -1.00 1.49 2.65; O -0.60 -0.33 -3.14; Si -0.51 -1.89 -2.68"}, "highest_top": {"distance_from_the_lowest_site_Å": 2.3, "film's_bonds_changed_since_then": "none", "neighbours_Å": "O 1.96, O 2.10, O 2.17, O 2.22, O 2.38", "cell's_moment_μB": 0, "film's_strain_energy_eV": 0.76, "atoms_within_3.6_Å_of_the_guest_xyz": "O 1.65 -0.82 -0.68; O -0.97 -0.56 1.77; O 1.40 0.18 1.65; O -1.21 -0.84 -1.66; O 1.19 1.56 -1.36; Si 2.37 -0.88 0.81; Si 1.77 0.17 -1.99; Si -2.56 -0.13 -1.03; Si 0.24 -0.05 2.78; Si -2.52 -0.26 1.29; O -2.30 1.46 -1.29; O -0.01 3.28 0.22; O 0.83 -0.36 -3.18; Si 0.61 3.08 -1.28; Si -0.69 -0.96 -3.25; O -2.90 1.29 1.62"}, "hops": [{"top_eV": 0.79, "neighbours_at_the_top_Å": "O 1.96, O 2.10, O 2.17, O 2.22, O 2.38", "next_site_eV": 0.09, "neighbours_there_Å": "O 2.06, O 2.18, O 2.26, O 2.32", "guest_moves_Å": 5.4, "film's_largest_move_Å": 0.2}, {"top_eV": 0.73, "neighbours_at_the_top_Å": "O 1.83, O 2.07, O 2.19, Si 2.40", "next_site_eV": 0.22, "neighbours_there_Å": "O 1.97, O 1.97, O 2.06, O 2.12, O 2.44", "guest_moves_Å": 5.3, "film's_largest_move_Å": 0.3, "lesser_sites_passed": 2}, {"top_eV": 0.5, "top_is": "a site with next to no barrier beside it", "neighbours_at_the_top_Å": "O 2.01, O 2.03, O 2.21, O 2.51", "next_site_eV": 0.29, "neighbours_there_Å": "O 2.13, O 2.17, O 2.25, O 2.37", "guest_moves_Å": 5.4, "film's_largest_move_Å": 0.2, "lesser_sites_passed": 2}], "film's_bonds_changed_at_the_end": "none", "lasting_change_in_the_film_eV": 0.0}}, "cell 2": {"search": "80 pulls and 14 bands met 37 sites and 16 converged saddles, in 3,357 force calls, until nothing was left to try.", "barrier_eV": {"r²SCAN": 0.64, "r²SCAN+rVV10": 0.65, "PBEsol": 0.6, "HSE06": 0.62, "DD-PBE0": 0.63}, "r²SCAN": {"lowest_site": {"film's_bonds_changed": "none", "neighbours_Å": "O 1.94, O 2.02, O 2.04, O 2.18", "cell's_moment_μB": 0, "film's_strain_energy_eV": 0.5, "atoms_within_3.6_Å_of_the_guest_xyz": "O 0.30 1.91 0.13; O 0.27 -1.33 -1.49; O 0.08 -1.09 1.72; O -2.02 0.06 0.83; O -1.36 1.48 -1.73; Si -1.58 -1.24 1.74; Si -1.03 2.57 -0.61; Si 1.90 -1.54 -1.80; Si -1.12 -2.04 -2.07; Si 1.47 2.64 1.02; O 1.90 1.54 2.09; Si -2.64 1.47 1.44; O 2.46 -2.28 -0.49; O -1.88 -2.75 -0.83; O -1.91 -0.83 -2.80; O -2.26 2.65 0.40; O 1.79 1.61 -2.57; Si 1.12 -1.76 2.86"}, "highest_top": {"distance_from_the_lowest_site_Å": 1.6, "film's_bonds_changed_since_then": "none", "neighbours_Å": "O 1.83, O 1.88, O 1.97, O 2.54", "cell's_moment_μB": 0, "film's_strain_energy_eV": 0.63, "atoms_within_3.6_Å_of_the_guest_xyz": "O -0.69 0.37 1.65; O -0.36 0.03 -1.85; O 1.70 -0.70 -0.70; Si 1.27 -0.08 -2.16; O 1.41 -1.12 1.79; Si 0.40 -0.27 2.75; Si 2.56 -0.99 0.65; Si -2.36 0.25 1.57; O -2.48 -1.27 -1.02; Si -1.81 -0.60 -2.33; O -2.90 1.49 0.67; O -0.42 3.31 -0.13; Si -2.82 -1.73 0.51"}, "hops": [{"top_eV": 0.64, "neighbours_at_the_top_Å": "O 1.83, O 1.88, O 1.97, O 2.54", "next_site_eV": 0.31, "neighbours_there_Å": "O 2.08, O 2.08, O 2.09, O 2.10", "guest_moves_Å": 4.4, "film's_largest_move_Å": 0.3, "lesser_sites_passed": 1}, {"top_eV": 0.5, "neighbours_at_the_top_Å": "O 1.97, O 1.99", "next_site_eV": 0.19, "neighbours_there_Å": "O 2.04, O 2.09, O 2.12", "guest_moves_Å": 3.2, "film's_largest_move_Å": 0.3}, {"top_eV": 0.31, "neighbours_at_the_top_Å": "O 1.98, O 2.23", "next_site_eV": 0.2, "neighbours_there_Å": "O 1.99, O 2.10, O 2.19, O 2.30", "guest_moves_Å": 2.4, "film's_largest_move_Å": 0.2}, {"top_eV": 0.42, "neighbours_at_the_top_Å": "O 2.02, O 2.09", "next_site_eV": 0.3, "neighbours_there_Å": "O 2.07, O 2.12, O 2.19", "guest_moves_Å": 3.5, "film's_largest_move_Å": 0.3, "lesser_sites_passed": 1}, {"top_eV": 0.42, "neighbours_at_the_top_Å": "O 1.91, O 1.96", "next_site_eV": 0.35, "neighbours_there_Å": "O 1.91, O 1.99, O 2.07", "guest_moves_Å": 2.6, "film's_largest_move_Å": 0.3, "lesser_sites_passed": 1}], "film's_bonds_changed_at_the_end": "none", "lasting_change_in_the_film_eV": 0.0}}}, "run_times": ["further relaxations at one charge, in r²SCAN at the searches' cutoff, in our DFT code, 2 runs (111 atoms): 1,075 to 1,390 s each on 8 vCPUs (Intel Xeon).", "a stretch of the search for hops, in r²SCAN at the searches' cutoff, in our DFT code, 3 runs (111 atoms): 2,865 to 7,467 s each on 16 vCPUs (AMD EPYC, Intel Xeon).", "single points in r²SCAN, with the search for lower states, in our DFT code, 5 runs (110 to 111 atoms): 102 to 358 s each on 8 vCPUs (AMD EPYC, Intel Xeon).", "single points in r²SCAN, then r²SCAN+rVV10, then PBEsol, with the search for lower states, in our DFT code, 6 runs (111 atoms): 89 to 327 s each on 8 vCPUs (AMD EPYC, Intel Xeon).", "single points in HSE06, then DD-PBE0, with the search for lower states, in our DFT code, 6 runs (111 atoms): 14 to 16 s each on one H100.", "relaxations of the film with the guest taken out, in r²SCAN at the searches' cutoff, in our DFT code, 2 runs (110 atoms): 278 to 371 s each on 4 vCPUs (Intel Xeon).", "single point with r²SCAN, then the RPA, in our DFT code, 3 runs (111 atoms): 47 to 50 s each on one H100."]}